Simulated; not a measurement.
{"formula": "BiTe", "space_group": "P-3m1", "property": "Seebeck coefficient against doping and temperature", "of": {"carriers": "electrons"}, "method": {"name": "Boltzmann equation at a constant relaxation time, on r²SCAN's bands with spin–orbit coupling and without rVV10", "program": "The DFT code and BoltzTraP2 26.3.1", "known_error": "In our tests on six undoped semimetals at 300 K, it had the wrong sign in four, and missed the measured coefficients by 9 to 177 μV/K. In later tests with the DFT code on ScAs and WSi₂, whose bands overlap by over 1 eV, it had the right signs, and missed their small coefficients by up to 7 μV/K. In our tests on 18 doped crystals with gaps under 1 eV in r²SCAN, it missed 76 measured coefficients by 24 μV/K in the median, and nine in ten by under 100. Our checks add no k-points between the lines that a note describes, so a value can occasionally be off by several times what they show, above all where many bands cross near an edge, as in a supercell."}, "notes": ["Each mass is that of one parabolic band with as many electrons and the same conductivity or Seebeck coefficient. Those are of the electrons alone, and count the undoped crystal's own among them.", "The values without an axis are for grains of all orientations side by side.", "While one sign of carrier conducts, the coefficient depends on how the relaxation time changes with energy, and not on its length. The second set of values has scattering in proportion to the density of states, which in doped crystals missed measurements by more, nearly always falling short, and sometimes had the wrong sign. Among undoped semimetals it had the measured sign in CoSi, NbP, NbAs, TaAs and ScAs, but on r²SCAN's bands not in Fe₂VAl.", "Doping only moves the Fermi level in the static crystal's bands, which is crude at 10²¹ per cm³. Phonon drag and polarons are left out, and whether the crystal can be so doped or so heated isn't calculated."], "caution": "Some of these results are doubtful; see the notes after them.", "structure": {"cell": {"a": 4.422, "c": 24.746}, "sites": [["Bi", "2c", 0, 0, 0.1277], ["Bi", "2d", "1/3", "2/3", 0.2911], ["Bi", "2d", "1/3", "2/3", 0.5335], ["Te", "2c", 0, 0, 0.3604], ["Te", "2d", "1/3", "2/3", 0.0593], ["Te", "2d", "1/3", "2/3", 0.7902]], "relaxed_in": "r²SCAN+rVV10", "starting_structure": "a measured one from the Crystallography Open Database"}, "values": {"net_doping_per_cm3": [1e+18, 1e+19, 1e+20, 1e+21], "seebeck_coefficient_microvolt_per_K": {"300 K": [54, 46, -50, -32], "600 K": [6, 0, -63, -58], "900 K": [-40, -43, -75, null]}, "seebeck_coefficient_with_scattering_by_density_of_states_microvolt_per_K": {"300 K": [28, 27, -22, 16], "600 K": [-12, -14, -38, 10], "900 K": [-32, -33, -42, -4]}, "seebeck_coefficient_by_axis_microvolt_per_K": {"a": {"300 K": [58, 49, -47, -28], "600 K": [12, 7, -55, -51], "900 K": [-29, -32, -62, -73]}, "c": {"300 K": [2, -5, -74, -46], "600 K": [-78, -86, -146, null], "900 K": [-148, -152, -176, null]}}, "conductivity_over_relaxation_time_1e18_per_ohm_m_s": {"300 K": [6.6, 6.3, 6.5, 59], "600 K": [10, 10, 11, 55], "900 K": [14, 14, 15, 49]}, "conductivity_over_relaxation_time_by_axis_1e18_per_ohm_m_s": {"a": {"300 K": [9.2, 8.8, 9.0, 71], "600 K": [14, 14, 15, 66], "900 K": [19, 19, 21, 59]}, "c": {"300 K": [1.3, 1.3, 1.6, 36], "600 K": [2.2, 2.3, 3.0, 32], "900 K": [4.1, 4.2, 5.2, null]}}, "undoped_seebeck_coefficient_microvolt_per_K": {"300 K": 55, "600 K": 6, "900 K": -40}, "undoped_seebeck_coefficient_with_scattering_by_density_of_states_microvolt_per_K": {"300 K": 28, "600 K": -11, "900 K": -32}, "undoped_seebeck_coefficient_by_axis_microvolt_per_K": {"a": {"300 K": 59, "600 K": 13, "900 K": -28}, "c": {"300 K": 3, "600 K": -78, "900 K": -148}}, "undoped_conductivity_over_relaxation_time_1e18_per_ohm_m_s": {"300 K": 6.6, "600 K": 10, "900 K": 14}, "undoped_conductivity_over_relaxation_time_by_axis_1e18_per_ohm_m_s": {"a": {"300 K": 9.3, "600 K": 14, "900 K": 19}, "c": {"300 K": 1.3, "600 K": 2.2, "900 K": 4.1}}, "undoped_carriers_of_each_sign_per_cm3": {"300 K": 2.8e+19, "600 K": 7.1e+19, "900 K": 1.3e+20}, "fermi_level_above_the_conduction_band_bottom_eV": {"300 K": [0.03, 0.03, 0.09, 0.37], "600 K": [0.04, 0.04, 0.09, 0.35], "900 K": [0.04, 0.05, 0.08, 0.33]}, "conductivity_mass_in_electron_masses": {"300 K": [0.38, 0.39, 0.5, 0.48], "600 K": [0.46, 0.46, 0.47, 0.52], "900 K": [0.48, 0.48, 0.48, 0.58]}, "seebeck_mass_in_electron_masses": {"300 K": [0.66, 0.66, 0.75, 1.1], "600 K": [0.88, 0.89, 0.95, 0.98], "900 K": [0.96, 0.96, 0.98, null]}, "highest_power_factor_over_relaxation_time_1e10_W_per_m_K2_s": {"300 K": 10, "600 K": 23, "900 K": null}, "doping_at_that_power_factor_per_cm3": {"300 K": 3e+20, "600 K": 4e+20, "900 K": null}, "seebeck_coefficient_at_that_power_factor_microvolt_per_K": {"300 K": -80, "600 K": -92, "900 K": null}, "with_a_coefficient_of_at_least_100_microvolt_per_K": {"highest_power_factor_over_relaxation_time_1e10_W_per_m_K2_s": {"600 K": 22, "900 K": null}, "doping_at_that_power_factor_per_cm3": {"600 K": 3e+20, "900 K": null}, "seebeck_coefficient_at_that_power_factor_microvolt_per_K": {"600 K": -100, "900 K": null}}, "overlap_of_these_bands_eV": 0.06}, "ground_state": {"method": "r²SCAN+rVV10", "program": "dft", "energy_above_hull_meV_per_atom": null, "magnetic_order": "none"}, "notes_on_the_results": {"notes": ["The undoped crystal's own electrons and holes change the coefficient by 10 μV/K or more up to 10²⁰ per cm³ at 300 K, up to 10²⁰ at 600 K and up to 10²⁰ at 900 K, and the second set's often at heavier doping and lower temperature too. Those values, of which some even have their sign reversed, hang on the overlap, and on giving electrons and holes the same relaxation time. r²SCAN can close a real gap. HSE06 gives these bands no gap.", "The bands have an overlap of 0.06 eV, against a gap or overlap of under 0.05 eV without spin–orbit coupling. A narrow gap or an overlap can change much with the method, and these results with it.", "The sums count the calculated bands' states within 1.2 eV of the band edges, with BoltzTraP2's limit on the Fermi function's argument (fd._FD_XMAX) set to 60. For the second set, our script finds the mean squared velocity at each energy in bins of 0.005 meV, on up to eight randomly shifted k-meshes.", "BoltzTraP2 interpolated the bands from 1,450 k-points that symmetry leaves distinct, and misses further points near the edges by about 1 meV. The crystal's lattice planes lie up to 24.7 Å apart, so each k-point near a band edge was put on a line of 16 across the zone, at right angles to those planes. As a check, the sums were repeated with lines of half as many, and with a Fourier series that is smoother from one line to the next, and on a coarser mesh of the interpolated bands, each time with other random shifts. That changes the given tables of Seebeck coefficients and conductivities by 5% or less, with a coefficient's size taken as at least 86 μV/K and at most 500. Any that it changes by over 5%, or doesn't give, is null, as is an axis's coefficient wherever its conductivity is. So is any mass or power factor that rests on one, or itself changes by over 10%, or whose best doping isn't settled.", "If the real crystal has a gap, even HSE06 may leave it too narrow or closed, since the structure was relaxed without one, which can move the bonds that set it.", "The undoped values hang on the overlap, and the coefficient above all on the assumption that electrons and holes have the same relaxation time. At 600 K the two sets disagree even in its sign, so the bands alone don't settle it.", "The highest power factor is sought among the dopings of 10¹⁷ to 10²¹ per cm³ that give the coefficient the carriers' own sign, and leave the Fermi level within 0.5 eV of the overlap. At 300 and 600 K its coefficient is under 100 μV/K in size, so the carriers' own conduction of heat would leave a poor thermoelectric.", "The remaining notes are on the crystal's structure and ground state.", "The ground state's bands, in r²SCAN+rVV10, touch or overlap only slightly, and that functional can close a real gap.", "Spin–orbit coupling takes the ground state's density of states at the Fermi level from 0.02 to 0.07 per eV per atom."]}, "run_times": {"this_property": ["r²SCAN single point, 2 runs (12 atoms): 7 s (25 k-points) and 16 s (144 k-points) on 4 vCPUs (AMD EPYC).", "r²SCAN single point with band energies, 2 runs (12 atoms, 98 k-points): 10 s (bands at 39 k-points) and 37 s (bands at 232 k-points) on 16 vCPUs (AMD EPYC).", "r²SCAN single point with band energies, 2 runs (12 atoms, 98 k-points): 15 s (bands at 15 k-points) and 16 s (bands at 22 k-points) on 4 vCPUs (AMD EPYC).", "r²SCAN+SOC single point with band energies, 10 runs (12 atoms, 98 k-points): from 20 s (bands at 19 k-points) to 8.4 min (bands at 194 k-points) on 16 vCPUs, summing to 27 min.", "BoltzTraP2, band interpolation and Boltzmann transport, 4 runs (12 atoms, 13 bands): from 32 s (730 irreducible k-points) to 1.8 min (1,450 irreducible k-points) on 4 vCPUs (AMD EPYC), summing to 4.9 min.", "Together these used 7.9 vCPU-hours."]}}